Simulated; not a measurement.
{"formula": "Mg4Pd2In5", "space_group": "P2/m", "property": "relaxed structure and formation energy", "method": {"name": "r²SCAN", "program": "dft", "known_error": "On alloys and other crystals with few anions or none in our tests, it missed measured formation enthalpies by 0.05 eV per atom and volumes by 1.5% on average. Its competing phases and elements may have used any of our builds. Put on one zero, their energies agreed within 0.13 meV per atom in nine of ten, but about one magnetic run in fifty ended in another state."}, "notes": ["A learned potential took the relaxation's first steps, and DFT finished it. No distortion of lower symmetry was looked for, except any that an order of spins or orbitals brings, so the crystal may be unstable against one.", "The hull is built from a list of measured and predicted phases of these elements, in the same method. Most of those were relaxed by a learned potential and then loosely by DFT, which in a few left the potential's cell as it was.", "In our tests the cohesive energies of 22 transition metals missed by 0.4 eV per atom on average, and a compound carries its elements' errors in proportion.", "The states at the Fermi level are averaged over about 0.1 eV.", "A label such as Mg1 counts that element's sites, in the structure's order.", "The formation energy is relative to hcp Mg, fcc Pd (ferromagnetic in r²SCAN, unlike the real metal; the moments lower that metal by about 10 meV per Pd atom) and tetragonal In.", "Our list of phases has no other structure of this formula, so none was compared."], "values": {"formation_energy_eV_per_atom": -0.349, "energy_above_hull_meV_per_atom": 15, "cohesive_energy_eV_per_atom": 2.81, "band_gap_eV": 0.0, "states_at_fermi_level_per_eV_per_atom": 0.32, "unenhanced_sommerfeld_coefficient_mJ_per_K2_per_mol_of_atoms": 0.76, "density_g_per_cm3": 6.37, "volume_Å3_per_atom": 20.95, "magnetic_order": "none", "dimensions_of_bonding": 3, "is_polar": false, "nearest_neighbours_Å": {"Mg–Pd": 2.7, "Pd–In": 2.77, "In–In": 3.04}, "neighbours": {"Mg1": "4 Pd (2 at 2.72 and 2 at 2.76 Å), 2 Mg at 3.19 Å and 6 In (4 at 3.21 and 2 at 3.28 Å)", "Mg2": "2 Pd at 2.70 Å (73° apart), 8 In at 3.06 to 3.20 Å and 2 Mg at 3.19 Å", "Pd": "6 Mg (2 at 2.70, 2 at 2.72 and 2 at 2.76 Å), 2 In at 2.77 and 2.85 Å and 3 Pd (1 at 2.93 and 2 at 3.19 Å)", "In1": "6 In (2 at 3.04 and 4 at 3.19 Å) and 4 Mg at 3.06 Å", "In2": "1 Pd at 2.85 Å, 6 Mg (2 at 3.17, 2 at 3.21 and 2 at 3.28 Å) and 5 In (3 at 3.19, 1 at 3.23 and 1 at 3.42 Å)", "In3": "1 Pd at 2.77 Å, 5 In at 3.04 to 3.46 Å and 6 Mg (2 at 3.10, 2 at 3.20 and 2 at 3.21 Å)"}, "lowest_mixture_of_other_formulas": [{"formula": "Mg5Pd2In4", "space_group": "Pbam", "share_of_atoms": 0.704, "formation_energy_eV_per_atom": -0.38, "structure_is_from": "Alexandria"}, {"formula": "MgPdIn4", "space_group": "I4/mcm", "share_of_atoms": 0.263, "formation_energy_eV_per_atom": -0.306, "structure_is_from": "Alexandria"}, {"formula": "Pd3In7", "space_group": "Im-3m", "share_of_atoms": 0.034, "formation_energy_eV_per_atom": -0.458, "structure_is_from": "the Materials Project"}], "energy_above_that_mixture_meV_per_atom": 15}, "structure": {"cell": {"a": 7.602, "b": 3.189, "c": 9.513, "beta": 92.68}, "sites": [["Mg", "2m", 0.2983, 0, 0.5653], ["Mg", "2m", 0.301, 0, 0.1444], ["Pd", "2n", 0.4163, 0.5, 0.358], ["In", "1b", 0, 0.5, 0], ["In", "2n", 0.041, 0.5, 0.3348], ["In", "2n", 0.3501, 0.5, 0.8575]], "relaxed_in": "r²SCAN", "before_relaxation": {"source": "a calculated one from the Alexandria database", "space_group": "P2/m", "cell": {"a": 7.572, "b": 3.236, "c": 9.718, "beta": 94.21}, "sites": [["Mg", "2m", 0.2985, 0, 0.5601], ["Mg", "2m", 0.306, 0, 0.1442], ["Pd", "2n", 0.4161, 0.5, 0.3573], ["In", "1b", 0, 0.5, 0], ["In", "2n", 0.0382, 0.5, 0.3349], ["In", "2n", 0.3409, 0.5, 0.8497]]}}, "notes_on_the_results": {"notes": ["No moments survive from a start with parallel spins."]}, "run_times": {"relaxation_and_ground_state": ["The learned potential PET-MAD, first guess at the structure, which DFT may not use (11 atoms): 10 s on 4 vCPUs (Intel Xeon).", "r²SCAN single point, 2 runs (11 atoms): 13 s (144 k-points, light settings) and 20 s (48 k-points, spin-polarised) on 4 vCPUs (AMD EPYC).", "r²SCAN single point, 2 runs (11 atoms): 10 s (144 k-points, spin-polarised, light settings) and 14 s (400 k-points) on 16 vCPUs (AMD EPYC).", "r²SCAN relaxation, 2 runs (11 atoms): 14 s (168 k-points, 6 steps) and 20 s (400 k-points, 5 steps) on 16 vCPUs (AMD EPYC).", "r²SCAN single point with band energies (11 atoms, 180 k-points, bands at 284 k-points): 15 s on 16 vCPUs (AMD EPYC).", "Together these used 22 vCPU-minutes."]}}